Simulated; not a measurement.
{"formula": "CeNiIn", "space_group": "P-62m", "property": "relaxed structure and formation energy", "method": {"name": "r²SCAN", "program": "dft", "known_error": "On alloys and other crystals with few anions or none in our tests, it missed measured formation enthalpies by 0.05 eV per atom and volumes by 1.5% on average."}, "notes": ["A learned potential took the relaxation's first steps, and DFT finished it. No distortion of lower symmetry was looked for, except any that an order of spins or orbitals brings, so the crystal may be unstable against one.", "The hull is built from a list of measured and predicted phases of these elements, in the same method. Most of those were relaxed by a learned potential and then loosely by DFT, which in a few left the potential's cell as it was.", "In our tests the cohesive energies of 22 transition metals missed by 0.4 eV per atom on average, and a compound carries its elements' errors in proportion.", "The states at the Fermi level are averaged over about 0.1 eV.", "A label such as Ni1 counts that element's sites, in the structure's order.", "The formation energy is relative to fcc Ce, ferromagnetic fcc Ni and tetragonal In.", "Our list of phases has no other structure of this formula, so none was compared.", "r²SCAN leaves the 4f electron of trivalent Ce at the Fermi level, which can make an insulator a metal. A partly filled 4f shell has several states in r²SCAN, and a calculation can end in one that is up to 0.1 eV per atom above the lowest.", "The moment on Ce is the spin alone, without the orbital moment, which opposes the spin and is usually larger."], "caution": "Some of these results are doubtful; see the notes after them.", "values": {"formation_energy_eV_per_atom": -0.482, "energy_above_hull_meV_per_atom": 0, "cohesive_energy_eV_per_atom": 4.16, "band_gap_eV": 0.0, "states_at_fermi_level_per_eV_per_atom": 1.41, "unenhanced_sommerfeld_coefficient_mJ_per_K2_per_mol_of_atoms": 3.31, "density_g_per_cm3": 8.2, "volume_Å3_per_atom": 21.18, "magnetic_order": "antiferromagnetic", "kind_of_order_is_decided_in_this_method": false, "net_moment_μB_per_formula_unit": 0.0, "dimensions_of_bonding": 3, "is_polar": false, "nearest_neighbours_Å": {"Ni–In": 2.69, "Ce–Ni": 2.98}, "neighbours": {"Ce": "5 Ni (4 at 2.98 and 1 at 3.12 Å), 6 In (2 at 3.20 and 4 at 3.35 Å) and 6 Ce (4 at 3.90 and 2 at 3.92 Å)", "Ni1": "6 In at 2.69 Å and 3 Ce at 3.12 Å", "Ni2": "3 In at 2.88 Å and 6 Ce at 2.98 Å", "In": "4 Ni (2 at 2.69 and 2 at 2.88 Å), 2 In at 3.18 Å and 6 Ce (2 at 3.20 and 4 at 3.35 Å)"}, "shortest_distances_of_other_pairs_Å": {"Ni–Ni": 3.92}, "lowest_mixture_of_other_formulas": [{"formula": "Ce3In5", "space_group": "Cmcm", "share_of_atoms": 0.45, "formation_energy_eV_per_atom": -0.597, "structure_is_by_analogy": true}, {"formula": "Ce5Ni19", "space_group": "R-3m", "share_of_atoms": 0.289, "formation_energy_eV_per_atom": -0.317, "structure_is_by_analogy": true}, {"formula": "Ce2Ni2In", "space_group": "P4/mbm", "share_of_atoms": 0.261, "formation_energy_eV_per_atom": -0.45, "structure_is_from": "the Materials Project"}], "energy_above_that_mixture_meV_per_atom": -4}, "structure": {"cell": {"a": 7.491, "c": 3.922}, "sites": [["Ce", "3f", 0.4171, 0, 0], ["Ni", "1a", 0, 0, 0], ["Ni", "2d", "1/3", "2/3", 0.5], ["In", "3g", 0.7548, 0, 0.5]], "relaxed_in": "r²SCAN", "before_relaxation": {"source": "a calculated one from the Materials Project", "space_group": "P-62m", "cell": {"a": 7.29, "c": 4.033}, "sites": [["Ce", "3f", 0.4163, 0, 0], ["Ni", "1a", 0, 0, 0], ["Ni", "2d", "1/3", "2/3", 0.5], ["In", "3g", 0.7543, 0, 0.5]]}}, "measured": ["Measurements find no magnetic order, down to 0.05 K (quoted by Klicpera et al., Acta Physica Polonica A, 2017)."], "notes_on_the_results": {"notes": ["The relaxed crystal is itself among the listed phases, one from the Materials Project, and the Materials Project or the COD lists a sample in its space group.", "The magnetic order is undecided, since the lowest states are too close to rank with confidence. Only some starts reach its moments, and DFT often gives such a metal moments that the real one lacks, so this one's may not be real.", "In its magnetic order, a distortion shifts atoms by up to 0.03 Å, which is averaged out in the structure that is given."]}, "run_times": {"relaxation_and_ground_state": ["r²SCAN single point, 10 runs (9 atoms): from 44 s (360 k-points, light settings) to 8.1 min (360 k-points, spin-polarised, light settings) on 4 vCPUs (AMD EPYC), summing to 40 min.", "r²SCAN single point, 12 runs (spin-polarised): from 75 s (18 atoms, 135 k-points, light settings) to 2.8 h (18 atoms, 288 k-points) on 16 vCPUs, summing to 4.5 h.", "r²SCAN relaxation (9 atoms, 250 k-points, 7 steps): 5.0 min on 4 vCPUs (AMD EPYC).", "r²SCAN relaxation, 7 runs (spin-polarised): from 8.6 min (9 atoms, 576 k-points, 4 steps) to 96 min (18 atoms, 5×5×5 k-mesh, 10 steps) on 16 vCPUs (AMD EPYC), summing to 3.5 h.", "r²SCAN relaxation (18 atoms, 288 k-points, spin-polarised, 6 steps): 91 min on 32 vCPUs (AMD EPYC).", "r²SCAN relaxation, with its SCF unconverged, 6 runs (spin-polarised): from 2.5 min (9 atoms, 210 k-points) to 6.4 min (18 atoms, 288 k-points) on 16 vCPUs (AMD EPYC), summing to 22 min.", "r²SCAN single point, with its SCF unconverged, 2 runs (18 atoms, spin-polarised): 17 min (180 k-points, light settings) and 49 min (288 k-points) on 16 vCPUs (AMD EPYC).", "r²SCAN single point with band energies (18 atoms, 288 k-points, bands at 142 k-points, spin-polarised): 39 min on 16 vCPUs (AMD EPYC).", "Together these used 214 vCPU-hours."]}}